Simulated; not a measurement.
{"formula": "CaSO4", "space_group": "Cmcm", "property": "point defect", "of": {"defect": "Cl on O's site", "site": ["O", "8g", 0.1702, 0.512, 0.25]}, "method": {"name": "HSE06 supercell at one k-point, with the atoms held where r²SCAN left them after a search in PBEsol, and corrected for its size", "program": "VASP 6.6.1, with our DFT code for the band gap and the permittivities, and pydefect 0.10.1 for the correction", "known_error": "Twenty donors' levels were 0.13 eV from measured ones on average, but the eight deeper than 0.1 eV were 0.3 off and the worst 1.2; it binds localised holes less deeply than our study in r²SCAN, by up to 2 eV in the widest gaps."}, "notes": ["Only the nearest neighbours are listed, so longer bonds may be left out.", "The remaining notes are on the crystal's structure and ground state.", "The gap in r²SCAN is typically 20 to 30% too narrow, by our tests."], "caution": "Some of these results are doubtful; see the notes after them.", "structure": {"cell": {"a": 7.005, "b": 6.203, "c": 7.011}, "sites": [["Ca", "4c", 0, 0.1495, 0.25], ["S", "4c", 0, 0.6531, 0.25], ["O", "8f", 0, 0.2036, 0.5813], ["O", "8g", 0.1702, 0.512, 0.25]], "relaxed_in": "r²SCAN", "starting_structure": "a measured one from the Crystallography Open Database"}, "values": {"host_band_gap_eV": 8.09, "stable_charges": [1, -1], "transition_levels": [{"charges": "+1/-1", "above_valence_band_eV": 3.74, "below_conduction_band_eV": 4.35}]}, "ground_state": {"method": "r²SCAN", "program": "our DFT code", "energy_above_hull_meV_per_atom": 0, "magnetic_order": "none"}, "notes_on_the_results": {"notes": ["Charges from +1 to −1 were calculated, in a supercell of 72 atoms whose images lie 9.9 Å apart. There, at one mean-value k-point, away from Γ, VASP relaxed ten defect structures with PBEsol, and then, with r²SCAN, the best at each charge that the defect held. A relaxation stops, often at its first step in the second functional, once it is predicted to gain under 4 meV more in the first or 8 meV in the second, and that gain is counted. One that runs out of steps may have up to 50 meV left. The size correction (after Kumagai and Oba) uses a static permittivity of 5.8 to 7.3 by axis. Of two sites it is on the one that is lowest at a charge of +1, by 0.38 eV in PBEsol. Its other charges were started only there, and on another site its levels may differ.", "VASP then ran HSE06 on three of the defect's structures and on the perfect cell, with the atoms held. Those are the states that were stable in r²SCAN or might become so, and the hybrid hasn't tested any other charge. The valence-band top is the perfect cell's highest level, moved by r²SCAN's step from its k-point to the true top, and the gap of 8.1 eV is HSE06's by our DFT code.", "As the Fermi level rises through the gap, the defect's charge goes from +1 to −1. (+1/−1) lies 3.74 eV above the valence-band top and 4.35 eV below the conduction-band bottom. It takes more than one electron at once (negative U), and there the charge 0 lies 0.34 eV higher.", "Counting from the valence-band top, the study from r²SCAN's energies, in the same gap, has (+1/0) unsettled at 3.33 eV; (0/−1) at 3.93 eV. That study's energy at a charge of 0 isn't plain r²SCAN's, whose self-interaction tends to spread a carrier. The trapped hole's energy is taken from its orbital, as calculated in the same structure without that carrier.", "At a charge of +1, it has 1 S at 1.99 Å and 2 Ca at 2.73 to 2.78 Å, where O had 1 S at 1.48 Å and 2 Ca at 2.46 to 2.55 Å. At a charge of −1, it has 3 Ca at 2.63 to 2.78 Å, 7 O at 2.76 to 3.08 Å and 2 S at 2.77 to 3.01 Å, where O had 2 S at 1.48 to 3.21 Å, 3 O at 2.44 to 2.92 Å and 2 Ca at 2.46 to 2.55 Å, and lies 1.5 Å off the site, and one O atom has moved 0.9 Å away from the defect's site.", "At a charge of −1, HSE06 leaves a force of 0.8 eV/Å, net of any in the perfect cell, on an atom, so that state might gain up to some tenths of an eV by relaxing. With self-interaction taken out, the study in r²SCAN traps a hole 3.93 eV from the valence-band top, at a charge of 0. Methods can differ by half an eV or more on such a carrier, even on one structure.", "HSE06 often makes so wide a gap too narrow, by a few tenths of an eV or, in the widest, by over 2 eV, so levels may lie further from one edge or both than is given, and one just inside the true gap may be missed."]}, "run_times": {"this_property": ["Our DFT code, r²SCAN single point (12 atoms, 72 k-points): 7 s on 4 vCPUs (AMD EPYC).", "Our DFT code, HSE06 single point (12 atoms, 32 k-points): 12 s on 16 vCPUs (AMD EPYC).", "Our DFT code, r²SCAN single point with band energies (12 atoms, 108 k-points, bands at 4 k-points): 8 s on 4 vCPUs (AMD EPYC).", "Our DFT code, r²SCAN DFPT Γ-point phonons, permittivity and Born charges with their ground state (12 atoms, 72 k-points, further k-points of its own for the field's response): 16 s on 16 vCPUs (AMD EPYC).", "pydefect, finite-size charge corrections, 16 runs: 2 to 3 s each on 4 vCPUs, summing to 37 s.", "Its runs, timed or not, include those on the perfect crystal, and the semilocal search for the defect's structures."]}}